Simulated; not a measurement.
{"formula": "Sr2ScTaS6", "space_group": "P2_1/c", "property": "Seebeck coefficient against doping and temperature", "of": {"carriers": "electrons"}, "method": {"name": "Boltzmann equation at a constant relaxation time, on HSE06's bands with spin–orbit coupling, as our own script fitted them to its levels and r²SCAN's", "program": "The DFT code and BoltzTraP2 26.3.1", "known_error": "In our only tests with gaps over 1 eV in r²SCAN, on three oxides and TiCoSb, whose gaps reach 2.2 eV, it fell short of all 14 measured coefficients, typically by a third. Our checks add no k-points between the lines that a note describes, so a value can occasionally be off by several times what they show, above all where many bands cross near an edge, as in a supercell."}, "notes": ["Each mass is that of one parabolic band with as many electrons and the same conductivity or Seebeck coefficient.", "The values without an axis are for grains of all orientations side by side. In so low a symmetry the axes are the conductivity's principal ones, which are found anew at each doping and temperature.", "While one sign of carrier conducts, the coefficient depends on how the relaxation time changes with energy, and not on its length. The second set of values has scattering in proportion to the density of states, which in doped crystals missed measurements by more, nearly always falling short, and sometimes had the wrong sign.", "The highest power factor is sought among the dopings of 10¹⁷ to 10²¹ per cm³ that give the coefficient the carriers' own sign, and leave the Fermi level within 0.5 eV of the gap.", "Doping only moves the Fermi level in the static crystal's bands, which is crude at 10²¹ per cm³. Phonon drag and polarons are left out, and whether the crystal can be so doped or so heated isn't calculated.", "The remaining notes are on the crystal's structure and ground state.", "The gap in r²SCAN is typically 20 to 30% too narrow, by our tests.", "With spin–orbit coupling a gap in r²SCAN is usually too narrow, so it needn't be nearer the real one than the gap without."], "structure": {"cell": {"a": 6.684, "b": 7.028, "c": 11.73, "beta": 124.59}, "sites": [["Sr", "4e", 0.2734, 0.0776, 0.75], ["Sc", "2a", 0, 0, 0], ["Ta", "2d", 0.5, 0, 0.5], ["S", "4e", 0.1662, 0.0139, 0.2561], ["S", "4e", 0.2465, 0.6918, 0.0456], ["S", "4e", 0.3574, 0.2049, 0.0457]], "relaxed_in": "r²SCAN", "starting_structure": "a calculated one from the Alexandria database"}, "values": {"net_doping_per_cm3": [1e+18, 1e+19, 1e+20, 1e+21], "seebeck_coefficient_microvolt_per_K": {"300 K": [-534, -346, -184, -48], "600 K": [-650, -453, -260, -89], "900 K": [-698, -500, -304, -120]}, "seebeck_coefficient_with_scattering_by_density_of_states_microvolt_per_K": {"300 K": [-375, -191, -91, -31], "600 K": [-541, -346, -180, -61], "900 K": [-622, -426, -239, -85]}, "seebeck_coefficient_by_axis_microvolt_per_K": {"best conducting": {"300 K": [-546, -356, -183, -39], "600 K": [-644, -446, -252, -78], "900 K": [-688, -490, -293, -108]}, "second": {"300 K": [-520, -333, -182, -55], "600 K": [-655, -457, -267, -98], "900 K": [-708, -510, -314, -129]}, "third": {"300 K": [-530, -343, -186, -52], "600 K": [-655, -457, -266, -94], "900 K": [-705, -506, -310, -125]}}, "conductivity_over_relaxation_time_1e18_per_ohm_m_s": {"300 K": [0.056, 0.55, 5.4, 46], "600 K": [0.051, 0.51, 5.0, 44], "900 K": [0.047, 0.47, 4.6, 41]}, "conductivity_over_relaxation_time_by_axis_1e18_per_ohm_m_s": {"best conducting": {"300 K": [0.073, 0.73, 7.5, 57], "600 K": [0.068, 0.68, 6.7, 53], "900 K": [0.06, 0.6, 5.9, 48]}, "second": {"300 K": [0.052, 0.51, 4.7, 45], "600 K": [0.046, 0.46, 4.6, 43], "900 K": [0.044, 0.44, 4.4, 41]}, "third": {"300 K": [0.041, 0.41, 3.9, 36], "600 K": [0.038, 0.38, 3.8, 35], "900 K": [0.036, 0.36, 3.6, 33]}}, "undoped_seebeck_coefficient_microvolt_per_K": {"900 K": -427}, "undoped_seebeck_coefficient_with_scattering_by_density_of_states_microvolt_per_K": {"900 K": -130}, "undoped_seebeck_coefficient_by_axis_microvolt_per_K": {"best conducting": {"900 K": -529}, "second": {"900 K": -443}, "third": {"900 K": -268}}, "undoped_conductivity_over_relaxation_time_1e18_per_ohm_m_s": {"900 K": 0.00038}, "undoped_conductivity_over_relaxation_time_by_axis_1e18_per_ohm_m_s": {"best conducting": {"900 K": 0.00046}, "second": {"900 K": 0.00035}, "third": {"900 K": 0.00033}}, "undoped_carriers_of_each_sign_per_cm3": {"900 K": 5500000000000000.0}, "fermi_level_above_the_conduction_band_bottom_eV": {"300 K": [-0.07, -0.01, 0.07, 0.23], "600 K": [-0.23, -0.11, 0.02, 0.22], "900 K": [-0.41, -0.23, -0.05, 0.2]}, "conductivity_mass_in_electron_masses": {"300 K": [0.51, 0.51, 0.52, 0.61], "600 K": [0.55, 0.55, 0.56, 0.65], "900 K": [0.6, 0.6, 0.61, 0.69]}, "seebeck_mass_in_electron_masses": {"300 K": [1.4, 1.5, 1.8, 1.6], "600 K": [1.7, 1.7, 1.7, 1.6], "900 K": [1.6, 1.6, 1.6, 1.5]}, "highest_power_factor_over_relaxation_time_1e10_W_per_m_K2_s": {"300 K": 20, "600 K": 44, "900 K": 65}, "doping_at_that_power_factor_per_cm3": {"300 K": 2e+20, "600 K": 4e+20, "900 K": 5e+20}, "seebeck_coefficient_at_that_power_factor_microvolt_per_K": {"300 K": -137, "600 K": -158, "900 K": -169}, "gap_of_these_bands_eV": 1.62}, "ground_state": {"method": "r²SCAN", "program": "dft", "energy_above_hull_meV_per_atom": 33, "magnetic_order": "none"}, "notes_on_the_results": {"notes": ["The bands are r²SCAN's, corrected by a fit to HSE06's own levels at 35 k-points. Near the edges the fit misses a point that is left out of it by about 4 meV, on average.", "The bands have a gap of 1.62 eV, against a gap of 1.15 eV in r²SCAN with spin–orbit coupling.", "Within 0.3 eV of their bottom, the conduction bands have minima at Γ (one valley), at the zone-boundary point k = (0.5, 0.5, −0.5) (one valley, 0.04 eV higher), at the zone-boundary point k = (0.5, 0.5, −0.5) (one valley, 0.07 eV higher), at Γ (one valley, 0.08 eV higher) and further off at other points. Here k is in the reciprocal axes of the conventional cell. Valleys with a barrier of under 15 meV between them count as one. Where two bands cross, the interpolation can make the crossing look like a valley.", "The sums count the calculated bands' states within 1.2 eV of the band edges, with BoltzTraP2's limit on the Fermi function's argument (fd._FD_XMAX) set to 60. For the second set, our script finds the mean squared velocity at each energy in bins of 0.005 meV, on up to eight randomly shifted k-meshes.", "BoltzTraP2 interpolated the bands from 1,226 k-points that symmetry leaves distinct, and misses further points near the edges by about 1 meV. The crystal's lattice planes lie up to 9.7 Å apart, so each k-point near a band edge was put on a line of 12 across the zone, at right angles to those planes. As a check, the sums were repeated with lines of half as many, and with a Fourier series that is smoother from one line to the next, each time with other random shifts. That changes the given tables of Seebeck coefficients and conductivities by 1% or less, with a coefficient's size taken as at least 86 μV/K and at most 500.", "The undoped values hang on the gap, and the coefficient above all on the assumption that electrons and holes have the same relaxation time. At 900 K they hold only for a perfect crystal, since a real one's defects can outnumber so few carriers. At 300 and 600 K so few carriers cross the gap that they aren't given."]}, "run_times": {"this_property": ["r²SCAN+SOC single point with band energies, 8 runs (20 atoms, 24 k-points): from 33 s (bands at 5 k-points) to 1.8 min (bands at 67 k-points) on 16 vCPUs (Intel Xeon), summing to 9.0 min.", "Gaussian-process model of a hybrid's correction to the bands, 3 runs: 3 s each on 4 vCPUs (AMD EPYC), summing to 9 s.", "HSE06+SOC single point with band energies, 2 runs (20 atoms, 8 k-points, light settings): 1.9 min (bands at 18 k-points) and 2.2 min (bands at 12 k-points) on 32 vCPUs (Intel Xeon).", "r²SCAN+SOC single point with band energies, 10 runs (20 atoms, 24 k-points): from 52 s (bands at 86 k-points) to 4.5 min (bands at 85 k-points) on 16 vCPUs (Intel Xeon), summing to 27 min.", "BoltzTraP2, band interpolation and Boltzmann transport, 3 runs (20 atoms, 18 bands): from 22 s (1,085 irreducible k-points) to 25 s (1,226 irreducible k-points) on 4 vCPUs (AMD EPYC), summing to 71 s.", "BoltzTraP2, band interpolation and search for valleys (20 atoms, 18 bands, 379 irreducible k-points): 5 s on 4 vCPUs (AMD EPYC).", "Together these used 12 vCPU-hours."]}}